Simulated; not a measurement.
{"fragment": "Al(CH3)2Cp", "formula": "AlC7H11", "abbreviations": {"Cp": "cyclopentadienyl, C5H5"}, "face": "Al₃Ta(110)", "about": "Part of a network of reactions for the thermal atomic layer deposition of Al3Ta on itself. The slab was cut from the crystal at rev-vdW-DF2's lattice (a = 3.846, c = 8.550 Å), and is 8.1 Å thick, with its lowest 57% of atoms held and Al outermost. In rev-vdW-DF2 it had the lowest surface energy of 23 endings of 9 low-index faces that aren't polar, each in its smallest cell, at chemical potentials midway between those of the film's equilibria with its two neighbouring solids. In rev-vdW-DF2's tests of this slab with Cl, CO and an adatom, a finer k-mesh than the energies' moved an energy of adsorption by up to 0.01 eV (0.7%), a wider cell (where the site was the same) by 0.01 eV (0.6%), and more held layers by 0.04 eV (2.3%), where the percentages are of those energies' mean size.", "method": "Plane-wave PAW DFT. rev-vdW-DF2 made the structures and vibrations, from starts that learned potentials proposed, and r²SCAN+rVV10, optB88-vdW and RPBE are single points on those structures. optB88-vdW is close kin to rev-vdW-DF2, so their agreement shows little, and RPBE has no dispersion, so it binds large fragments too weakly. A star marks what is adsorbed. Each fragment is alone in its cell on a clean face, where a film that grows is crowded and rough. Energies are electronic, with no zero-point energy unless they say so. The slab is Al66Ta18, with its lowest 48 atoms held, in a cell of 1.40 nm² by 25 Å, with a dipole correction. Its k-mesh is 2×2 shifted for structures and 3×3 for energies, which are extrapolated from a Gaussian smearing of 0.2 eV. Each energy had a search for lower electronic states. rev-vdW-DF2's also tested for a magnet, and the other methods have spin only where it found one. Free molecules and solids were relaxed in rev-vdW-DF2 too, in cells and meshes of their own, and each method has one cutoff for them and the slab. Atoms count as bonded within 1.22 times the sum of their covalent radii plus 0.1 Å, and hollows of different stacking aren't told apart. Wavenumbers are with the slab held still, so by the reduced mass the stretch of a bond to one of its atoms is too low, by up to about half where that atom is much the lighter.", "search": "The learned potential PET-MAD relaxed 112 starts, which were made by docking it at random sites. It then tried 96 changes to the lowest. Another learned potential relaxed 144 more starts. DFT relaxed 5 of the proposed structures. Its state came from none of those searches' starts, but from a second search or a saddle's descent.", "known_errors": ["Against 9 binding energies of H, O and small molecules on Ru, Rh and Ir, derived from measurements, the mean absolute error was 0.33 eV (29% of the mean size) in rev-vdW-DF2, 0.49 (43%) in r²SCAN+rVV10, 0.33 (29%) in optB88-vdW and 0.29 (25%) in RPBE. In rev-vdW-DF2, all of them were too strong. RPBE's error is mostly that of NH₃ and two alkanes, which it binds too weakly or not at all. In rev-vdW-DF2, 7 differences between them of over 0.2 eV (0.61 on average) were 25% off, and 100% had the right sign. So rev-vdW-DF2 missed our pass mark (0.2 eV and 25%, with differences under 50% off and 85% right in sign). Trends between faces are barely tested. No measured case had a halogen, a precursor or a large ligand, or was on Mo or a compound.", "In all 26 whole reactions that were checked against tabulated enthalpies (of metal halides, carbonyls and RuO₄), all four methods put the way from the gaseous precursor to the film too far uphill, by a mean 1.6 to 1.9 eV a molecule (47% to 57% of the mean size). Their spread doesn't show this error, and how it's shared among the steps is unknown.", "A random 75 early fragments were searched again, about three times as hard and from another seed. In rev-vdW-DF2 that found a state over 0.1 eV lower (3% of a mean formation energy) in 6 of them, by at most 0.8 eV. The larger ones among them had had about 50 to 65 starts on PET-MAD, where later ones have 112."], "first_starts_that_became_something_else_on_PET-MAD": {"Al(cyclo[CH2CHCHCHCHCH])(CH3)* + H*": 2, "Al(C6H6)(CH3)* + H2*": 1, "Al(CH3)(Cp)* + CH3*": 1}, "adsorption_energy_eV": {"reaction": "Al(CH3)2Cp(g) → Al(CH3)2(Cp)*", "rev-vdW-DF2": -1.53, "r²SCAN+rVV10": -1.68, "optB88-vdW": -1.47, "RPBE": -0.17, "range": "1.51 eV, 125% of their mean size (0.21 eV without RPBE)", "signs": "agree"}, "formation_energy_eV": {"reaction": "Al(solid) + 7 CH4(g) → Al(CH3)2(Cp)* + 8.5 H2(g)", "rev-vdW-DF2": 5.52, "r²SCAN+rVV10": 6.2, "optB88-vdW": 5.37, "RPBE": 7.64, "range": "2.27 eV, 37% of their mean size (0.83 eV without RPBE)", "signs": "agree"}, "desorption": {"about": "Whole, by detailed balance with an ideal gas, assuming that every collision sticks with no barrier, on 15 sites a nm². It may react sooner. The adsorbate's atoms vibrate harmonically on a rigid slab, with imaginary modes and those under 50 cm⁻¹ raised to that, which understates the entropy of what is loosely bound.", "°C": [200, 300, 400], "rev-vdW-DF2_zero_point_change_on_adsorbing_eV": 0.01, "free_energy_of_adsorption_at_10_Pa_eV": {"rev-vdW-DF2": [-0.02, 0.29, 0.59], "r²SCAN+rVV10": [-0.17, 0.13, 0.44], "optB88-vdW": [0.04, 0.35, 0.65]}, "log10_rate_constant_per_s": {"rev-vdW-DF2": [3.7, 6.4, 8.2], "r²SCAN+rVV10": [2.0, 5.0, 7.1], "optB88-vdW": [4.3, 6.9, 8.7], "range": [2.3, 1.9, 1.6]}, "unbound_at_this_structure_or_too_weakly_bound_for_a_rate_in": ["RPBE"]}, "in_rev-vdW-DF2": {"bonded": "Al to 2 Al and 1 Ta; C to 1 Al (×3)", "bonds_to_the_slab_Å": {"Al1–Al(s)": [2.64, 2.66], "Al1–Ta(s)": [2.8], "C2–Al(s)": [2.23], "C6–Al(s)": [2.55], "C16–Al(s)": [2.54]}, "own_bonds_Å": {"Al1–C2": 2.21, "Al1–C6": 2.08, "Al1–C12": 2.15, "C10–C12": 1.45, "C12–C14": 1.44, "C14–C16": 1.4, "C10–C18": 1.39, "C16–C18": 1.44}, "bader_charge_e": -0.92, "bader_charges_e": {"Al1": 1.46, "C2": -0.85, "C6": -0.77, "C10": -0.09, "C12": -0.43, "C14": -0.11, "C16": -0.2, "C18": -0.17}, "work_function_eV": {"clean": 4.01, "with_it": 3.58}, "d_band_centre_of_the_bonded_atoms_when_clean_eV": 0.47, "largest_move_of_a_slab_atom_Å": 0.13, "wavenumbers_cm-1": "54 73 81 103 136 142 156 170 182 196 203 241 250 290 358 375 474 526 565 577 601 627 663 742 760 771 817 826 864 877 976 997 1042 1055 1103 1180 1197 1235 1321 1367 1385 1391 1397 1404 1407 1451 2884 2910 2942 2958 2982 2996 3070 3103 3113 3120 3128", "poses_and_their_eV_above_it_on_the_structures_mesh": [["Al to 2 Al and 1 Ta; C to 1 Al (×3)", 0.0], ["Al to 3 Al and 1 Ta; C to 1 Al (×2)", 0.35]], "structure_Å": "Al1 0.00 0.00 1.56; C2 1.56 -1.37 2.33; H3 2.46 -0.78 2.57; H4 0.92 -1.42 3.22; H5 1.90 -2.42 2.23; C6 -1.57 -1.04 2.45; H7 -1.75 -2.12 2.34; H8 -2.54 -0.53 2.35; H9 -1.24 -0.93 3.50; C10 -0.94 2.20 2.99; H11 -1.95 1.85 3.22; C12 0.27 1.43 3.15; H13 0.38 0.65 3.91; C14 1.36 2.30 2.80; H15 2.42 2.06 2.90; C16 0.83 3.52 2.36; H17 1.40 4.41 2.10; C18 -0.60 3.45 2.47; H19 -1.29 4.27 2.29; Ta(s) 0.05 0.53 -1.19; Al(s) 1.47 -1.64 0.11; Al(s) -1.37 -1.65 -0.02; Al(s) 1.45 2.66 0.06"}, "doubts": ["Some of these results are doubtful; see the notes after them."], "notes_on_the_results": {"doubts": ["In DFT 3 of its 5 starts didn't stay whole, and the lowest of those became Al(CH3)(Cp)* + CH3*, so this minimum may be a high and short-lived one, whose energy is no guide to how strongly the face binds it."]}, "run_times": ["a search for a fragment's poses with the learned potential PET-MAD (103 atoms): 958 s on 16 vCPUs (AMD EPYC).", "relaxations with a learned potential, and not DFT (103 atoms): 25 s on one shared H100.", "rev-vdW-DF2 relaxation of a slab, 6 runs (84 to 103 atoms): 31 to 332 s each on 16 vCPUs (AMD EPYC).", "rev-vdW-DF2 single point on a slab, with a search for lower electronic states, 3 runs (84 to 103 atoms): 18 to 333 s each on 16 vCPUs (AMD EPYC).", "r²SCAN+rVV10 single point on a slab, with a search for lower electronic states, 2 runs (84 to 103 atoms): 126 to 455 s each on 16 vCPUs (AMD EPYC, Intel Xeon).", "optB88-vdW single point on a slab, with a search for lower electronic states, 2 runs (84 to 103 atoms): 29 to 189 s each on 16 vCPUs (AMD EPYC, Intel Xeon).", "RPBE single point on a slab, with a search for lower electronic states, 2 runs (84 to 103 atoms): 28 to 59 s each on 16 vCPUs (AMD EPYC, Intel Xeon).", "rev-vdW-DF2 force constants of an adsorbate by finite differences in the DFT code, 4 runs (103 atoms): 428 to 1,288 s each on 16 vCPUs (AMD EPYC, Intel Xeon)."]}